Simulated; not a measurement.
{"material": "MoB on CdSe(0001)", "family": "metallic compounds on III–V and II–VI semiconductors", "design": {"semiconductor": "CdSe", "face": "(0001)", "contact": "MoB"}, "name": "MoB on CdSe(0001)", "semiconductor": "CdSe", "semiconductor_face": "(0001)", "contact": "MoB", "contact_structure": "relaxed from COD 9008953", "contact_space_group": "I4_1/amd", "spin": "none, so any magnetic order is left out", "terminating_element": null, "segregated_element": null, "method": "Periodic cells of alternating semiconductor and contact, each with two interfaces and its own orientation of the contact, which takes the strain. The learned potential PET-MAD chose each cell's endings and arrangement. Our DFT code then relaxed all but the semiconductor's middle in r²SCAN (PAW, 480 eV). A barrier joins r²SCAN's Fermi level to the bulk's HSE06 band edges through the electrostatic potential in that middle, with spin–orbit coupling in the valence edge. It is the named face's, and the interface energy is the mean of that face's and the opposite one's. The interface energy is against the bulk semiconductor and the strained contact, whose strain energy is the learned potential's, at the chemical potentials given, which are in the middle of any range that is left free, and against the pure element for any added atoms. That with no reservoir has each cell at the potentials that favour it least, of those that the two crystals allow. A relaxation has settled once its forces are under 0.12 eV/Å and the next step promises under 0.03 eV, or once they are under 0.35 eV/Å and two steps have gained under 0.03 eV.", "check_against_measurements": {"summary": "This method failed its comparison with measurements on such contacts. Against 47 published barriers of cleanly laid contacts on III–V crystals, nearly all pure metals and two on an antimony-covered face, it was 0.30 eV off (root mean square), and 0.19 eV too low on average. The difference between two contacts on one crystal was 0.22 eV off, which is worse than the 0.17 eV of predicting none, though the difference between two semiconductors under one metal did beat that. These compounds, the ordered alloys and interface energies are unchecked. So these values are this method's, and aren't known to be a real contact's.", "properties": {}}, "notes": ["with one cell, the barrier is that of the arrangement found, and another search could give a different one", "on this polar face the barrier is rough, as the potential's slope in the semiconductor's middle is followed in a straight line to the face", "every interface is clean and at 0 K; the search lets the outer 3 to 4 Å of each crystal mix, which for a reactive metal can take up most or all of the contact, as that may be only 11 Å thick", "the search is short and can miss the lowest arrangement, and the barriers have no image lowering or band bending", "the k-mesh is shifted to leave out the zone's centre, so states at a band's very edge aren't sampled; a negative barrier means that the Fermi level lies in the band, and its size is rough", "VASP supplied the band edges' small steps from the k-mesh to the true extrema, and the spin–orbit shift", "the search could add or remove outer atoms, so the element that meets the contact needn't be the one that usually ends this face", "the comparison with measurements above has no II–VI crystal; in a separate one, electron barriers on ZnS, ZnTe and CdTe were nearly 0.4 eV too low"], "caution": "Some of these results are doubtful; see the notes after them.", "electron_barrier_eV": -0.44, "hole_barrier_eV": 1.86, "hse06_band_gap_eV": 1.41, "interface_energy_J_per_m2": 1.66, "interface_energy_with_no_reservoir_J_per_m2": 2.22, "values_are": "means over the cells", "cells_without_a_result": 0, "barrier_standard_error_eV": 0.14, "barrier_standard_error_is": "from the 0.14 eV by which such a contact's cells usually scatter", "chemical_potentials_against_the_elements_eV": {"Cd": -0.76, "Se": -0.76, "Mo": -0.53, "B": -0.53}, "cells": [{"contact_face": "(001)", "contact_strains_percent": [2.5, -1.4], "area_angstrom2": 98.1, "formula": "B80Cd41Mo80Se50", "electron_barrier_eV": -0.44, "hole_barrier_eV": 1.86, "interface_energy_J_per_m2": 1.66, "rough_electron_barrier_at_the_opposite_face_eV": 0.63, "depth_of_the_deepest_atom_whose_bonding_differs_from_the_bulks_angstrom": 3.4, "k_mesh": [4, 2, 1], "largest_force_eV_per_angstrom": 0.08, "relaxation_settled": true, "thickest_mixed_layer_angstrom": 0.0, "contact_atoms": 160, "contact_atoms_over_3.6_angstrom_from_the_semiconductors": 121, "structure_from_the_learned_potential": {"lattice_angstrom": [[-8.692, 0.0, 0.0], [2.173, -11.292, 0.0], [0.646, 0.804, 43.172]], "species": ["Mo", "Mo", "Mo", "Mo", "Mo", "Mo", "Mo", "Mo", "Mo", "Mo", "B", "B", "B", "B", "B", "B", "B", "B", "B", "B", "B", "B", "B", "B", "B", "B", "B", "B", "B", "B", "Mo", "Mo", "Mo", "Mo", "Mo", "Mo", "Mo", "Mo", "Mo", "Mo", "Se", "Se", "Se", "Se", "Se", "Se", "Cd", "Cd", "Cd", "Cd", "Cd", "Se", "Se", "Se", "Se", "Se", "Se", "Cd", "Cd", "Cd", "Cd", "Cd", "Cd", "Se", "Se", "Se", "Se", "Se", "Se", "Cd", "Cd", "Cd", "Cd", "Cd", "Cd", "Se", "Se", "Se", "Se", "Se", "Se", "Cd", "Cd", "Cd", "Cd", "Cd", "Cd", "Se", "Se", "Se", "Se", "Se", "Se", "Cd", "Cd", "Cd", "Cd", "Cd", "Cd", "Se", "Se", "Se", "Se", "Se", "Se", "Cd", "Cd", "Cd", "Cd", "Cd", "Cd", "Se", "Se", "Se", "Se", "Se", "Se", "Cd", "Cd", "Cd", "Cd", "Cd", "Cd", "Se", "Se", "Se", "Se", "Se", "Se", "Se", "Se", "Mo", "Mo", "Mo", "Mo", "Mo", "Mo", "Mo", "Mo", "Mo", "Mo", "B", "B", "B", "B", "B", "B", "B", "B", "B", "B", "B", "B", "B", "B", "B", "B", "B", "B", "B", "B", "Mo", "Mo", "Mo", "Mo", "Mo", "Mo", "Mo", "Mo", "Mo", "Mo", "Mo", "Mo", "Mo", "Mo", "Mo", "Mo", "Mo", "Mo", "Mo", "Mo", "B", "B", "B", "B", "B", "B", "B", "B", "B", "B", "B", "B", "B", "B", "B", "B", "B", "B", "B", "B", "Mo", "Mo", "Mo", "Mo", "Mo", "Mo", "Mo", "Mo", "Mo", "Mo", "Mo", "Mo", "Mo", "Mo", "Mo", "Mo", "Mo", "Mo", "Mo", "Mo", "B", "B", "B", "B", "B", "B", "B", "B", "B", "B", "B", "B", "B", "B", "B", "B", "B", "B", "B", "B", "Mo", "Mo", "Mo", "Mo", "Mo", "Mo", "Mo", "Mo", "Mo", "Mo"], "cartesian_positions_angstrom": [[-1.964, -7.762, -16.796], [-4.155, -10.055, -16.786], [0.206, -1.01, -16.786], [-1.988, -3.266, -16.775], [-6.308, -7.788, -16.762], [0.21, -10.038, -16.755], [-4.14, -5.527, -16.742], [0.197, -5.533, -16.743], [-6.325, -3.257, -16.734], [-4.149, -1.016, -16.732], [-1.961, -10.047, -16.079], [-4.145, -7.773, -16.062], [-1.973, -0.994, -16.049], [0.192, -3.286, -16.047], [-6.328, -1.005, -16.033], [-4.15, -3.279, -16.012], [-6.32, -5.527, -16.019], [-6.333, -10.025, -15.984], [0.209, -7.788, -15.982], [-1.959, -5.538, -15.967], [-3.048, -8.924, -15.186], [-0.89, -2.136, -15.15], [-5.275, -11.138, -15.051], [-0.925, -11.214, -15.044], [-7.374, -4.355, -15.041], [-5.231, -6.637, -15.024], [-3.02, -4.44, -15.02], [-5.242, -2.126, -15.016], [-0.895, -6.693, -15.01], [1.308, -8.884, -15.006], [-0.889, -8.99, -14.349], [-5.168, -8.889, -14.324], [1.273, -6.593, -14.329], [-3.057, -6.736, -14.306], [-3.132, -11.144, -14.318], [-5.184, -4.365, -14.31], [-7.445, -2.048, -14.31], [1.215, -11.166, -14.308], [-3.037, -2.216, -14.304], [-0.814, -4.405, -14.297], [-0.9, -2.133, -12.746], [-2.987, -8.939, -12.73], [-6.538, -0.809, -12.261], [-4.002, -3.378, -12.232], [0.083, -10.023, -12.244], [0.334, -5.57, -12.228], [-5.21, -6.884, -12.16], [-6.668, -3.565, -11.774], [-3.869, -0.645, -11.762], [-5.998, -9.962, -11.738], [-2.352, -5.5, -11.726], [-4.512, -7.428, -9.535], [-2.097, -3.921, -9.36], [-6.484, -11.171, -9.312], [-4.289, -0.045, -9.214], [-0.092, -7.563, -9.454], [-6.557, -3.728, -9.165], [-6.678, -8.663, -8.384], [0.004, -5.188, -8.381], [-2.211, -8.714, -8.48], [-4.325, -4.992, -8.408], [-6.535, -1.182, -8.4], [-2.071, -1.342, -8.45], [-6.519, -8.782, -5.757], [0.0, -5.018, -5.757], [-2.173, -8.782, -5.757], [-4.346, -5.018, -5.757], [-6.519, -1.255, -5.757], [-2.173, -1.255, -5.757], [-4.346, -7.528, -4.877], [-6.519, -3.764, -4.877], [0.0, -7.528, -4.877], [-2.173, -3.764, -4.877], [-4.346, 0.0, -4.877], [0.0, 0.0, -4.877], [-4.346, -7.528, -2.212], [-6.519, -3.764, -2.212], [0.0, -7.528, -2.212], [-2.173, -3.764, -2.212], [-4.346, 0.0, -2.212], [0.0, 0.0, -2.212], [-6.519, -8.782, -1.332], [0.0, -5.018, -1.332], [-2.173, -8.782, -1.332], [-4.346, -5.018, -1.332], [-6.519, -1.255, -1.332], [-2.173, -1.255, -1.332], [-6.519, -8.782, 1.332], [0.0, -5.018, 1.332], [-2.173, -8.782, 1.332], [-4.346, -5.018, 1.332], [-6.519, -1.255, 1.332], [-2.173, -1.255, 1.332], [-4.346, -7.528, 2.212], [-6.519, -3.764, 2.212], [0.0, -7.528, 2.212], [-2.173, -3.764, 2.212], [-4.346, 0.0, 2.212], [0.0, 0.0, 2.212], [-4.346, -7.528, 4.877], [-6.519, -3.764, 4.877], [0.0, -7.528, 4.877], [-2.173, -3.764, 4.877], [-4.346, 0.0, 4.877], [0.0, 0.0, 4.877], [-6.519, -8.782, 5.757], [0.0, -5.018, 5.757], [-2.173, -8.782, 5.757], [-4.346, -5.018, 5.757], [-6.519, -1.255, 5.757], [-2.173, -1.255, 5.757], [-6.576, -8.83, 8.416], [-0.096, -5.036, 8.442], [-2.209, -8.774, 8.467], [-4.292, -5.094, 8.414], [-6.502, -1.303, 8.533], [-2.188, -1.189, 8.432], [-6.539, -3.895, 9.112], [-2.216, -3.669, 9.274], [-4.43, -7.594, 9.27], [0.01, -0.041, 9.338], [-0.053, -7.581, 9.35], [-4.348, 0.013, 9.372], [0.949, -6.824, 11.676], [-3.7, -2.698, 11.676], [-5.605, -4.504, 11.728], [1.878, -10.84, 11.982], [-2.244, -10.52, 12.042], [-4.678, -8.074, 12.106], [-0.152, -3.302, 12.117], [-2.35, -5.902, 12.135], [-4.545, -5.855, 13.675], [-2.38, -3.618, 13.683], [-4.646, -10.302, 13.69], [-2.532, -8.131, 13.692], [-0.252, -5.808, 13.694], [-4.528, -1.331, 13.702], [-6.765, -8.054, 13.713], [-0.204, -10.408, 13.752], [-6.781, -3.606, 13.768], [-0.232, -1.341, 13.792], [-0.274, -8.118, 14.396], [-6.734, -1.328, 14.406], [-2.396, -1.34, 14.458], [-6.753, -5.849, 14.456], [-4.584, -3.591, 14.473], [-2.431, -10.365, 14.525], [1.929, -10.332, 14.559], [-2.414, -5.843, 14.562], [-4.601, -8.119, 14.579], [-0.245, -3.599, 14.59], [-1.333, -9.231, 15.394], [0.827, -6.97, 15.394], [-5.69, -0.196, 15.403], [-3.496, -2.474, 15.412], [-5.658, -4.727, 15.425], [-1.327, -0.188, 15.483], [-3.495, -6.991, 15.499], [-5.678, -9.247, 15.498], [-7.847, -2.459, 15.507], [-1.327, -4.723, 15.533], [-1.324, -6.985, 16.153], [-5.666, -2.444, 16.154], [-5.685, -6.97, 16.163], [0.833, -9.197, 16.163], [-3.51, -0.208, 16.165], [-7.825, -0.207, 16.175], [-3.501, -4.71, 16.177], [0.851, -4.745, 16.186], [-3.499, -9.257, 16.193], [-1.354, -2.464, 16.193], [-1.327, -4.722, 17.986], [-1.329, -0.2, 17.971], [-3.507, -2.46, 17.974], [-5.674, -4.714, 17.971], [0.845, -6.977, 17.976], [-1.327, -9.238, 17.971], [-5.669, -0.207, 17.974], [-7.845, -2.457, 17.975], [-3.5, -6.977, 17.978], [-5.679, -9.235, 17.98], [-3.502, -4.721, 18.674], [-3.5, -0.204, 18.672], [-5.677, -2.463, 18.673], [0.846, -4.719, 18.678], [-1.329, -6.982, 18.67], [-3.502, -9.238, 18.68], [-7.848, -0.204, 18.674], [-1.329, -2.461, 18.676], [-5.673, -6.977, 18.67], [0.844, -9.237, 18.674], [-2.414, -5.852, 19.706], [-2.414, -1.333, 19.701], [-4.588, -3.593, 19.703], [-6.758, -5.849, 19.702], [-0.241, -8.11, 19.701], [-2.412, -10.368, 19.703], [-6.76, -1.335, 19.704], [-0.24, -3.591, 19.707], [-4.587, -8.108, 19.703], [1.931, -10.368, 19.702], [-2.415, -3.589, 20.405], [-0.24, -10.365, 20.401], [-4.586, -1.334, 20.402], [-6.757, -3.592, 20.404], [-0.237, -5.853, 20.405], [-2.41, -8.109, 20.403], [-4.585, -10.369, 20.404], [-0.24, -1.332, 20.403], [-4.586, -5.848, 20.403], [-6.76, -8.105, 20.402], [-2.412, -5.846, 22.194], [-2.416, -1.333, 22.194], [-4.588, -3.592, 22.197], [-6.759, -5.85, 22.196], [-0.237, -8.107, 22.192], [-2.412, -10.37, 22.191], [-6.759, -1.336, 22.194], [-0.241, -3.593, 22.195], [-4.588, -8.108, 22.192], [1.933, -10.365, 22.192], [-2.416, -3.592, 22.897], [-0.241, -10.369, 22.892], [-4.587, -1.338, 22.897], [-6.76, -3.596, 22.899], [-0.239, -5.851, 22.897], [-2.413, -8.11, 22.89], [-4.587, -10.369, 22.891], [-0.242, -1.336, 22.894], [-4.588, -5.849, 22.895], [-6.759, -8.108, 22.893], [-3.502, -4.719, 23.926], [-3.501, -0.208, 23.925], [-5.676, -2.467, 23.927], [0.846, -4.724, 23.923], [-1.324, -6.981, 23.915], [-3.499, -9.239, 23.914], [-7.847, -0.208, 23.915], [-1.33, -2.461, 23.919], [-5.672, -6.977, 23.92], [0.846, -9.237, 23.917], [-1.326, -4.716, 24.629], [-1.328, -0.2, 24.621], [-3.504, -2.464, 24.629], [-5.672, -4.722, 24.634], [0.852, -6.978, 24.631], [-1.324, -9.238, 24.619], [-5.672, -0.205, 24.62], [-7.848, -2.468, 24.625], [-3.499, -6.975, 24.616], [-5.674, -9.235, 24.623]]}, "structure_relaxed_in_r2scan": {"lattice_angstrom": [[-8.692, 0.0, 0.0], [2.173, -11.292, 0.0], [0.637, 0.807, 43.223]], "species": ["Mo", "Mo", "Mo", "Mo", "Mo", "Mo", "Mo", "Mo", "Mo", "Mo", "B", "B", "B", "B", "B", "B", "B", "B", "B", "B", "B", "B", "B", "B", "B", "B", "B", "B", "B", "B", "Mo", "Mo", "Mo", "Mo", "Mo", "Mo", "Mo", "Mo", "Mo", "Mo", "Se", "Se", "Se", "Se", "Se", "Se", "Cd", "Cd", "Cd", "Cd", "Cd", "Se", "Se", "Se", "Se", "Se", "Se", "Cd", "Cd", "Cd", "Cd", "Cd", "Cd", "Se", "Se", "Se", "Se", "Se", "Se", "Cd", "Cd", "Cd", "Cd", "Cd", "Cd", "Se", "Se", "Se", "Se", "Se", "Se", "Cd", "Cd", "Cd", "Cd", "Cd", "Cd", "Se", "Se", "Se", "Se", "Se", "Se", "Cd", "Cd", "Cd", "Cd", "Cd", "Cd", "Se", "Se", "Se", "Se", "Se", "Se", "Cd", "Cd", "Cd", "Cd", "Cd", "Cd", "Se", "Se", "Se", "Se", "Se", "Se", "Cd", "Cd", "Cd", "Cd", "Cd", "Cd", "Se", "Se", "Se", "Se", "Se", "Se", "Se", "Se", "Mo", "Mo", "Mo", "Mo", "Mo", "Mo", "Mo", "Mo", "Mo", "Mo", "B", "B", "B", "B", "B", "B", "B", "B", "B", "B", "B", "B", "B", "B", "B", "B", "B", "B", "B", "B", "Mo", "Mo", "Mo", "Mo", "Mo", "Mo", "Mo", "Mo", "Mo", "Mo", "Mo", "Mo", "Mo", "Mo", "Mo", "Mo", "Mo", "Mo", "Mo", "Mo", "B", "B", "B", "B", "B", "B", "B", "B", "B", "B", "B", "B", "B", "B", "B", "B", "B", "B", "B", "B", "Mo", "Mo", "Mo", "Mo", "Mo", "Mo", "Mo", "Mo", "Mo", "Mo", "Mo", "Mo", "Mo", "Mo", "Mo", "Mo", "Mo", "Mo", "Mo", "Mo", "B", "B", "B", "B", "B", "B", "B", "B", "B", "B", "B", "B", "B", "B", "B", "B", "B", "B", "B", "B", "Mo", "Mo", "Mo", "Mo", "Mo", "Mo", "Mo", "Mo", "Mo", "Mo"], "cartesian_positions_angstrom": [[-1.952, -7.774, -16.848], [-4.15, -10.054, -16.832], [0.214, -1.008, -16.836], [-1.975, -3.261, -16.832], [-6.301, -7.781, -16.82], [0.202, -10.041, -16.8], [-4.13, -5.52, -16.799], [0.218, -5.524, -16.798], [-6.311, -3.264, -16.793], [-4.142, -1.011, -16.8], [-1.965, -10.048, -16.08], [-4.14, -7.765, -16.09], [-1.969, -0.994, -16.084], [0.213, -3.284, -16.074], [-6.321, -1.0, -16.068], [-4.132, -3.279, -16.043], [-6.302, -5.528, -16.033], [-6.33, -10.026, -16.046], [0.218, -7.782, -16.029], [-1.948, -5.532, -16.045], [-3.052, -8.921, -15.213], [-0.88, -2.136, -15.202], [-5.277, -11.129, -15.082], [-0.936, -11.222, -15.058], [-7.342, -4.349, -15.044], [-5.217, -6.629, -15.068], [-3.006, -4.445, -15.057], [-5.228, -2.132, -15.059], [-0.876, -6.681, -15.063], [1.308, -8.883, -15.038], [-0.882, -8.968, -14.39], [-5.204, -8.898, -14.392], [1.288, -6.614, -14.382], [-3.037, -6.696, -14.39], [-3.122, -11.176, -14.375], [-5.169, -4.359, -14.36], [-7.415, -2.063, -14.362], [1.226, -11.152, -14.369], [-3.044, -2.185, -14.364], [-0.812, -4.419, -14.366], [-0.882, -2.135, -12.825], [-3.032, -8.86, -12.801], [-6.486, -0.853, -12.238], [-4.024, -3.302, -12.216], [0.12, -9.97, -12.24], [0.238, -5.63, -12.224], [-5.329, -6.841, -12.209], [-6.704, -3.66, -11.757], [-3.83, -0.574, -11.689], [-5.945, -9.928, -11.73], [-2.458, -5.513, -11.756], [-4.488, -7.466, -9.553], [-2.103, -3.896, -9.37], [-6.482, -11.2, -9.319], [-4.29, -0.033, -9.142], [-0.078, -7.568, -9.413], [-6.553, -3.761, -9.132], [-6.661, -8.697, -8.389], [-0.013, -5.181, -8.393], [-2.213, -8.703, -8.472], [-4.306, -5.01, -8.418], [-6.542, -1.206, -8.417], [-2.071, -1.341, -8.439], [-6.519, -8.782, -5.757], [0.0, -5.018, -5.757], [-2.173, -8.782, -5.757], [-4.346, -5.018, -5.757], [-6.519, -1.255, -5.757], [-2.173, -1.255, -5.757], [-4.346, -7.528, -4.877], [-6.519, -3.764, -4.877], [0.0, -7.528, -4.877], [-2.173, -3.764, -4.877], [-4.346, 0.0, -4.877], [0.0, 0.0, -4.877], [-4.346, -7.528, -2.212], [-6.519, -3.764, -2.212], [0.0, -7.528, -2.212], [-2.173, -3.764, -2.212], [-4.346, 0.0, -2.212], [0.0, 0.0, -2.212], [-6.519, -8.782, -1.332], [0.0, -5.018, -1.332], [-2.173, -8.782, -1.332], [-4.346, -5.018, -1.332], [-6.519, -1.255, -1.332], [-2.173, -1.255, -1.332], [-6.519, -8.782, 1.332], [0.0, -5.018, 1.332], [-2.173, -8.782, 1.332], [-4.346, -5.018, 1.332], [-6.519, -1.255, 1.332], [-2.173, -1.255, 1.332], [-4.346, -7.528, 2.212], [-6.519, -3.764, 2.212], [0.0, -7.528, 2.212], [-2.173, -3.764, 2.212], [-4.346, 0.0, 2.212], [0.0, 0.0, 2.212], [-4.346, -7.528, 4.877], [-6.519, -3.764, 4.877], [0.0, -7.528, 4.877], [-2.173, -3.764, 4.877], [-4.346, 0.0, 4.877], [0.0, 0.0, 4.877], [-6.519, -8.782, 5.757], [0.0, -5.018, 5.757], [-2.173, -8.782, 5.757], [-4.346, -5.018, 5.757], [-6.519, -1.255, 5.757], [-2.173, -1.255, 5.757], [-6.579, -8.826, 8.404], [-0.104, -5.042, 8.438], [-2.236, -8.811, 8.458], [-4.3, -5.113, 8.395], [-6.466, -1.322, 8.494], [-2.163, -1.228, 8.404], [-6.545, -3.897, 9.108], [-2.237, -3.705, 9.297], [-4.439, -7.596, 9.347], [0.039, -0.054, 9.279], [-0.09, -7.606, 9.351], [-4.305, -0.027, 9.391], [0.955, -6.854, 11.655], [-3.674, -2.658, 11.632], [-5.613, -4.485, 11.688], [1.953, -10.91, 11.9], [-2.242, -10.535, 12.042], [-4.684, -8.053, 12.099], [-0.178, -3.374, 12.148], [-2.341, -5.974, 12.106], [-4.574, -5.86, 13.659], [-2.382, -3.562, 13.702], [-4.674, -10.336, 13.709], [-2.512, -8.09, 13.711], [-0.242, -5.801, 13.693], [-4.526, -1.344, 13.722], [-6.786, -8.064, 13.741], [-0.193, -10.388, 13.77], [-6.76, -3.615, 13.778], [-0.233, -1.334, 13.801], [-0.27, -8.116, 14.415], [-6.733, -1.329, 14.405], [-2.396, -1.317, 14.472], [-6.76, -5.848, 14.461], [-4.576, -3.584, 14.473], [-2.424, -10.363, 14.549], [1.931, -10.335, 14.549], [-2.412, -5.833, 14.551], [-4.603, -8.118, 14.592], [-0.241, -3.576, 14.6], [-1.336, -9.224, 15.4], [0.83, -6.966, 15.408], [-5.687, -0.192, 15.397], [-3.487, -2.462, 15.43], [-5.659, -4.725, 15.438], [-1.323, -0.195, 15.488], [-3.493, -6.984, 15.493], [-5.678, -9.242, 15.502], [-7.837, -2.449, 15.49], [-1.327, -4.707, 15.514], [-1.319, -6.979, 16.173], [-5.671, -2.439, 16.169], [-5.669, -6.955, 16.184], [0.834, -9.204, 16.186], [-3.497, -0.206, 16.193], [-7.828, -0.214, 16.194], [-3.505, -4.714, 16.183], [0.851, -4.735, 16.2], [-3.493, -9.252, 16.225], [-1.347, -2.454, 16.211], [-1.325, -4.715, 17.971], [-1.33, -0.19, 17.968], [-3.509, -2.452, 17.963], [-5.678, -4.703, 17.96], [0.841, -6.98, 17.958], [-1.328, -9.24, 17.964], [-5.663, -0.202, 17.96], [-7.842, -2.454, 17.969], [-3.496, -6.977, 17.964], [-5.678, -9.238, 17.974], [-3.503, -4.713, 18.671], [-3.499, -0.2, 18.678], [-5.673, -2.458, 18.675], [0.844, -4.716, 18.676], [-1.326, -6.976, 18.669], [-3.501, -9.234, 18.685], [-7.848, -0.198, 18.678], [-1.327, -2.458, 18.677], [-5.671, -6.97, 18.672], [0.849, -9.232, 18.674], [-2.413, -5.842, 19.706], [-2.415, -1.328, 19.705], [-4.588, -3.588, 19.704], [-6.758, -5.843, 19.697], [-0.243, -8.104, 19.7], [-2.414, -10.363, 19.709], [-6.758, -1.33, 19.707], [-0.24, -3.586, 19.706], [-4.589, -8.101, 19.705], [1.932, -10.36, 19.708], [-2.417, -3.58, 20.402], [-0.243, -10.357, 20.404], [-4.587, -1.329, 20.403], [-6.759, -3.59, 20.404], [-0.236, -5.853, 20.4], [-2.414, -8.102, 20.398], [-4.583, -10.37, 20.407], [-0.242, -1.327, 20.4], [-4.585, -5.844, 20.397], [-6.764, -8.093, 20.4], [-2.412, -5.843, 22.199], [-2.414, -1.331, 22.2], [-4.586, -3.59, 22.207], [-6.758, -5.839, 22.199], [-0.239, -8.107, 22.197], [-2.416, -10.357, 22.202], [-6.761, -1.33, 22.198], [-0.24, -3.593, 22.198], [-4.588, -8.105, 22.198], [1.931, -10.359, 22.199], [-2.413, -3.586, 22.904], [-0.243, -10.365, 22.906], [-4.586, -1.332, 22.91], [-6.757, -3.587, 22.905], [-0.237, -5.844, 22.896], [-2.415, -8.103, 22.898], [-4.589, -10.363, 22.903], [-0.241, -1.328, 22.9], [-4.586, -5.843, 22.902], [-6.761, -8.103, 22.897], [-3.499, -4.718, 23.934], [-3.501, -0.201, 23.93], [-5.675, -2.461, 23.934], [0.848, -4.718, 23.932], [-1.324, -6.974, 23.919], [-3.502, -9.233, 23.923], [-7.847, -0.203, 23.923], [-1.327, -2.455, 23.925], [-5.672, -6.97, 23.923], [0.844, -9.231, 23.931], [-1.319, -4.718, 24.647], [-1.326, -0.191, 24.638], [-3.498, -2.461, 24.647], [-5.675, -4.721, 24.652], [0.85, -6.971, 24.646], [-1.329, -9.229, 24.64], [-5.677, -0.204, 24.642], [-7.849, -2.469, 24.641], [-3.5, -6.976, 24.636], [-5.677, -9.224, 24.641]]}}], "notes_on_the_results": {"notes": ["in cell 1 the two interfaces together are rich in the semiconductor's anions, as the search could choose among a face's endings and add atoms; a real contact with fewer to draw on could have another barrier", "at electron barriers under 0.16 eV the Fermi level is inside r²SCAN's own conduction band, whose electrons may hold the barrier up", "the search could add or remove atoms at the chemical potentials given, as if from a reservoir, and the interface energy includes what that gained; had the two crystals been their only source, with pure elements left over, the same cells would give 2.22 J/m², or less if those elements reacted in turn", "the calculated gap is 0.2 to 0.4 eV narrower than the measured one"]}, "run_times": ["structure search with the learned potential PET-MAD (251 atoms): 1,311 s on 16 vCPUs (AMD EPYC).", "r²SCAN relaxation in our DFT code (251 atoms): 341 s on 60 vCPUs (Intel Xeon).", "r²SCAN single point in our DFT code (251 atoms): 1,039 s on 60 vCPUs (Intel Xeon)."]}